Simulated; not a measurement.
{"formula": "HoMnO3", "space_group": "Pnma", "property": "effective masses", "method": {"name": "r²SCAN+U without spin–orbit coupling or phonons, as the bare bands' conductivity masses, averaged over each edge's carriers at 300 K", "program": "Our DFT code and BoltzTraP2 26.3.1", "known_error": "We have no test on magnets, whose masses depend strongly on the functional and the U."}, "notes": ["A carrier's mass is the harmonic mean over directions.", "The distance to the next band is the least at one k-point, among the states within 0.1 eV of the edge.", "A density-of-states mass is that of one band with both spins which would hold as many carriers.", "Real 4f levels, which are left out, can lie within the gap, and then take the place of a band edge.", "The moments are held in their order, which a real crystal may have lost at 300 K. Another order, even of nearly the same energy, can halve or double a heavy mass.", "These masses can depend strongly on the U, and with the same U two codes differed by a quarter in one of our tests. Real carriers in such a crystal may hop as small polarons, which are left out.", "Coordinates of k are in the reciprocal axes of the conventional cell.", "The remaining notes are on the crystal's structure and ground state.", "A real form can lie above another if it is made at high pressure or temperature. DFT can also misrank two forms, as r²SCAN puts rutile above anatase, and hcp Co above bcc.", "Ho is calculated as trivalent, with its 4f electrons held in the core, so their moment and levels are left out. Its PAW file is pslibrary's, regenerated with an added f projector that was set by agreement with VASP.", "In our tests on oxides, the gap in r²SCAN with a U missed measured ones by 0.5 eV on average, and was about as often too wide as too narrow.", "r²SCAN+U can choose the wrong magnetic order, or give one to a crystal that really has none."], "caution": "Some of these results are doubtful; see the notes after them.", "values": {"electron_mass_mₑ": 1.6, "electron_masses_by_direction_mₑ": {"along b": 0.74, "along c": 3.3, "along a": 3.6}, "electron_density_of_states_mass_mₑ": 2.0, "effective_density_of_conduction_states_at_300_K_per_cm3": 7.2e+19, "conduction_bottom_at": "near k = (0, 0, 0.2)", "distance_to_the_next_conduction_band_of_its_spin_eV": 0.38, "distance_to_the_conduction_bottom_of_the_other_spin_eV": 1.9, "hole_mass_mₑ": 2.6, "hole_masses_by_direction_mₑ": {"along b": 1.8, "along a": 2.6, "along c": 4.6}, "hole_density_of_states_mass_mₑ": 2.7, "effective_density_of_valence_states_at_300_K_per_cm3": 1.1e+20, "valence_top_at": "near k = (0, 0, 0.2)", "distance_to_the_next_valence_band_of_its_spin_eV": 0.56, "distance_to_the_valence_top_of_the_other_spin_eV": 1.72}, "structure": {"cell": {"a": 5.815, "b": 7.357, "c": 5.244}, "sites": [["Ho", "4c", 0.0848, 0.25, 0.4811], ["Mn", "4a", 0, 0, 0], ["O", "4c", 0.4588, 0.25, 0.6182], ["O", "8d", 0.1725, 0.5558, 0.7001]], "relaxed_in": "r²SCAN+U (U = 1.7 eV on Mn)", "starting_structure": "a calculated one from the Materials Project"}, "ground_state": {"method": "r²SCAN+U", "program": "our DFT code", "energy_above_hull_meV_per_atom": 13, "magnetic_order_without_4f_moments": "ferromagnetic"}, "notes_on_the_results": {"notes": ["The gap of these bands, 0.54 eV, is well under HSE06's, 1.93, but HSE06 can overstate the gaps of such compounds, so either may be the nearer.", "The real crystal may be a metal, without these band edges.", "The remaining notes are on the crystal's structure and ground state.", "The crystal lies 13 meV per atom above another structure of this formula, a measured one (COD 4002323) in space group P6_3cm.", "The gap depends on the magnetic order: on the k-points of the final runs in r²SCAN+U, an order with opposed spins at +4.0 meV per Mn has a gap about 0.8 eV wider than the given order's."]}, "run_times": {"this_property": ["Our DFT code, r²SCAN+U single point with band energies, 7 runs (20 atoms, 192 k-points, spin-polarised): from 16 s (bands at 1 k-point) to 61 s (bands at 320 k-points) on 16 vCPUs (AMD EPYC), summing to 4.0 min.", "BoltzTraP2, band interpolation and Boltzmann transport (20 atoms, 4 bands, 569 irreducible k-points): 16 s on 4 vCPUs (Intel Xeon).", "Together these used 65 vCPU-minutes."]}}